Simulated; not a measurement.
{"formula": "MgHg3Te4", "space_group": "P-43m", "property": "Seebeck coefficient against doping and temperature", "of": {"carriers": "electrons"}, "method": {"name": "Boltzmann equation at a constant relaxation time, on r²SCAN's bands with spin–orbit coupling and without rVV10", "program": "The DFT code and BoltzTraP2 26.3.1", "known_error": "In our tests on 18 doped crystals with gaps under 1 eV in r²SCAN, it missed 76 measured coefficients by 24 μV/K in the median, and nine in ten by under 100."}, "notes": ["BoltzTraP2 interpolated the bands from 63 k-points that symmetry leaves distinct, and misses further points near the edges by about 1 meV.", "The undoped values hang on the gap, and the coefficient above all on the assumption that electrons and holes have the same relaxation time. At 300 K they hold only for a perfect crystal, since a real one's defects can outnumber so few carriers.", "Each mass is that of one parabolic band with as many electrons and the same conductivity or Seebeck coefficient. Those are of the electrons alone, and count the undoped crystal's own among them.", "While one sign of carrier conducts, the coefficient depends on how the relaxation time changes with energy, and not on its length. The second set of values has scattering in proportion to the density of states, which in doped crystals missed measurements by more, nearly always falling short, and sometimes had the wrong sign.", "Doping only moves the Fermi level in the static crystal's bands, which is crude at 10²¹ per cm³. Phonon drag and polarons are left out, and whether the crystal can be so doped or so heated isn't calculated.", "The remaining notes are on the crystal's structure and ground state.", "The ground state's two gaps alone don't show whether spin–orbit coupling has inverted the bands.", "With spin–orbit coupling a gap in r²SCAN+rVV10 is usually too narrow, unless the bands are inverted, so it needn't be nearer the real one than the gap without."], "caution": "Some of these results are doubtful; see the notes after them.", "structure": {"cell": {"a": 6.504}, "sites": [["Mg", "1a", 0, 0, 0], ["Hg", "3c", 0, 0.5, 0.5], ["Te", "4e", 0.2473, 0.2473, 0.2473]], "relaxed_in": "r²SCAN+rVV10", "starting_structure": "a calculated one, made by putting other elements into a structure from the Materials Project or the Crystallography Open Database and relaxing it with the learned potential PET-OMat"}, "values": {"net_doping_per_cm3": [1e+18, 1e+19, 1e+20, 1e+21], "seebeck_coefficient_microvolt_per_K": {"300 K": [-99, -42, null, null], "600 K": [-137, -82, null, null], "900 K": [-105, -114, null, null]}, "seebeck_coefficient_with_scattering_by_density_of_states_microvolt_per_K": {"300 K": [-31, -1, null, null], "600 K": [-71, -8, null, null], "900 K": [-66, -23, null, null]}, "conductivity_over_relaxation_time_1e18_per_ohm_m_s": {"300 K": [0.56, 3.0, null, null], "600 K": [0.66, 2.8, null, null], "900 K": [1.3, 2.7, null, null]}, "undoped_seebeck_coefficient_microvolt_per_K": {"300 K": -214, "600 K": -122, "900 K": -94}, "undoped_seebeck_coefficient_with_scattering_by_density_of_states_microvolt_per_K": {"300 K": -209, "600 K": -99, "900 K": -72}, "undoped_conductivity_over_relaxation_time_1e18_per_ohm_m_s": {"300 K": 0.051, "600 K": 0.46, "900 K": 1.2}, "undoped_carriers_of_each_sign_per_cm3": {"300 K": 6.2e+16, "600 K": 9.1e+17, "900 K": 3.3e+18}, "fermi_level_above_the_conduction_band_bottom_eV": {"300 K": [0.1, 0.29, null, null], "600 K": [0.08, 0.27, null, null], "900 K": [0.12, 0.25, null, null]}, "conductivity_mass_in_electron_masses": {"300 K": [0.051, 0.095, null, null], "600 K": [0.065, 0.1, null, null], "900 K": [0.089, 0.11, null, null]}, "seebeck_mass_in_electron_masses": {"300 K": [0.036, 0.065, null, null], "600 K": [0.045, 0.066, null, null], "900 K": [0.059, 0.073, null, null]}, "highest_power_factor_over_relaxation_time_1e10_W_per_m_K2_s": {"300 K": 0.56, "600 K": 1.9, "900 K": 4.7}, "doping_at_that_power_factor_per_cm3": {"300 K": 7e+17, "600 K": 4e+19, "900 K": 5e+19}, "seebeck_coefficient_at_that_power_factor_microvolt_per_K": {"300 K": -119, "600 K": -51, "900 K": -78}, "with_a_coefficient_of_at_least_100_microvolt_per_K": {"highest_power_factor_over_relaxation_time_1e10_W_per_m_K2_s": {"600 K": 1.8, "900 K": 3.9}, "doping_at_that_power_factor_per_cm3": {"600 K": 5e+18, "900 K": 2e+19}, "seebeck_coefficient_at_that_power_factor_microvolt_per_K": {"600 K": -101, "900 K": -100}}, "gap_of_these_bands_eV": 0.16}, "ground_state": {"method": "r²SCAN+rVV10", "program": "dft", "energy_above_hull_meV_per_atom": 13, "magnetic_order": "none"}, "notes_on_the_results": {"notes": ["The undoped crystal's own electrons and holes change the coefficient by 10 μV/K or more up to 10¹⁸ per cm³ at 600 K and up to 10¹⁸ at 900 K, and the second set's often at heavier doping and lower temperature too. Those values hang on the gap, and on giving electrons and holes the same relaxation time. r²SCAN usually makes a gap too narrow. HSE06 gives these bands a gap of 0.48 eV.", "The bands have a gap of 0.16 eV, against a gap of 0.40 eV without spin–orbit coupling.", "Within 0.3 eV of their bottom, the conduction bands have minima at Γ (one valley).", "A null Seebeck coefficient at one doping is where the Fermi level would lie over 0.5 eV beyond the gap, which wasn't calculated.", "The highest power factor is sought among the dopings of 10¹⁷ to 10²¹ per cm³ that give the coefficient the carriers' own sign, and leave the Fermi level within 0.5 eV of the gap. At 600 and 900 K it is still rising at one of those limits. At 600 and 900 K its coefficient is under 100 μV/K in size, so the carriers' own conduction of heat would leave a poor thermoelectric.", "The remaining notes are on the crystal's structure and ground state.", "In r²SCAN+rVV10, a gap as narrow as this crystal's is often half the real one, or less."]}, "run_times": {"this_property": ["r²SCAN single point, 2 runs (8 atoms): 5 s (32 k-points) and 10 s (128 k-points) on 4 vCPUs (Intel Xeon 6975P-C).", "r²SCAN single point with band energies, 2 runs (8 atoms, 5×5×5 k-mesh): 12 s (bands at 8 k-points) and 26 s (bands at 36 k-points) on 4 vCPUs (Intel Xeon).", "r²SCAN+SOC single point with band energies, 4 runs (8 atoms, 5×5×5 k-mesh): from 15 s (bands at 7 k-points) to 35 s (bands at 46 k-points) on 16 vCPUs (AMD EPYC), summing to 91 s.", "BoltzTraP2, band interpolation and Boltzmann transport (8 atoms, 16 bands, 63 irreducible k-points): 6 s on 4 vCPUs (AMD EPYC).", "BoltzTraP2, band interpolation and search for valleys (8 atoms, 16 bands, 63 irreducible k-points): 5 s on 4 vCPUs (AMD EPYC).", "Together these used 29 vCPU-minutes."]}}